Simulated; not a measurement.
{"formula": "Sr8Sn2Si", "space_group": "C2/m", "property": "relaxed structure and formation energy", "method": {"name": "r²SCAN", "program": "dft", "known_error": "On alloys and other crystals with few anions or none in our tests, it missed measured formation enthalpies by 0.05 eV per atom and volumes by 1.5% on average. Its competing phases and elements may have used any of our builds. Put on one zero, their energies agreed within 0.13 meV per atom in nine of ten, but about one magnetic run in fifty ended in another state."}, "notes": ["A learned potential took the relaxation's first steps, and DFT finished it. No distortion of lower symmetry was looked for, except any that an order of spins or orbitals brings, so the crystal may be unstable against one.", "The values with spin–orbit coupling rest on a further run, with no atom moved and the spins started along c. All the others leave it out.", "The hull is built from a list of measured and predicted phases of these elements, in the same method. Most of those were relaxed by a learned potential and then loosely by DFT, which in a few left the potential's cell as it was.", "The states at the Fermi level are averaged over about 0.1 eV.", "A label such as Sr1 counts that element's sites, in the structure's order.", "The formation energy is relative to fcc Sr (ferromagnetic in r²SCAN, unlike the real metal; the moments lower that metal by about 8 meV per Sr atom), grey Sn and diamond Si.", "Our list of phases has no other structure of this formula, so none was compared.", "r²SCAN puts grey tin, the reference for Sn, about 0.1 eV per atom too far below white tin, the metal (against the real difference in Mehl et al., arXiv:2010.07168). So a metal's formation energy can be about 0.1 eV too high for each Sn atom, as our fit to measured intermetallics also finds, with a wide scatter. That changes its energy above the hull only where elemental Sn is a competing phase."], "caution": "Some of these results are doubtful; see the notes after them.", "structure": {"cell": {"a": 21.697, "b": 5.478, "c": 7.567, "beta": 105.55}, "sites": [["Sr", "4i", 0.0904, 0, 0.4328], ["Sr", "4i", 0.1557, 0, 0.9781], ["Sr", "4i", 0.2775, 0, 0.681], ["Sr", "4i", 0.469, 0, 0.1961], ["Sn", "4i", 0.3205, 0, 0.2749], ["Si", "2a", 0, 0, 0]], "relaxed_in": "r²SCAN", "before_relaxation": {"source": "a calculated one from the Alexandria database", "space_group": "C2/m", "cell": {"a": 20.672, "b": 5.601, "c": 7.708, "beta": 104.71}, "sites": [["Sr", "4i", 0.092, 0, 0.4238], ["Sr", "4i", 0.1539, 0, 0.9567], ["Sr", "4i", 0.2869, 0, 0.6951], ["Sr", "4i", 0.4706, 0, 0.2041], ["Sn", "4i", 0.3104, 0, 0.2761], ["Si", "2a", 0, 0, 0]]}}, "values": {"formation_energy_eV_per_atom": -0.442, "energy_above_hull_meV_per_atom": 95, "cohesive_energy_eV_per_atom": 2.76, "band_gap_eV": 0.0, "states_at_fermi_level_per_eV_per_atom": 0.36, "unenhanced_sommerfeld_coefficient_mJ_per_K2_per_mol_of_atoms": 0.84, "density_g_per_cm3": 3.7, "volume_Å3_per_atom": 39.39, "magnetic_order": "ferromagnetic", "kind_of_order_is_decided_in_this_method": false, "net_moment_μB_per_formula_unit": 3.85, "formation_energy_with_spin_orbit_eV_per_atom": -0.442, "band_gap_with_spin_orbit_eV": 0.0, "states_at_fermi_level_with_spin_orbit_per_eV_per_atom": 0.35, "dimensions_of_bonding": 3, "is_polar": false, "nearest_neighbours_Å": {"Sr–Si": 3.27, "Sr–Sn": 3.43}, "neighbours": {"Sr1": "1 Si at 3.34 Å, 2 Sn at 3.72 Å and 10 Sr at 3.89 to 4.36 Å", "Sr2": "1 Si at 3.43 Å, 3 Sn (2 at 3.46 and 1 at 3.68 Å) and 7 Sr at 3.78 to 4.06 Å", "Sr3": "3 Sn (1 at 3.44 and 2 at 3.54 Å) and 8 Sr at 3.78 to 4.22 Å", "Sr4": "2 Si at 3.27 Å, 1 Sn at 3.43 Å and 5 Sr (1 at 3.57, 2 at 3.83 and 2 at 3.89 Å)", "Sn": "9 Sr at 3.43 to 3.72 Å [1 more Sr at 4.34 Å]", "Si": "8 Sr (4 at 3.27, 2 at 3.34 and 2 at 3.43 Å) [cube]"}, "lowest_mixture_of_other_formulas": [{"formula": "Sr2Sn", "space_group": "Pnma", "share_of_atoms": 0.545, "formation_energy_eV_per_atom": -0.753, "structure_is_from": "the Materials Project"}, {"formula": "Sr2Si", "space_group": "Pnma", "share_of_atoms": 0.273, "formation_energy_eV_per_atom": -0.463, "structure_is_from": "the Materials Project"}, {"formula": "Sr", "share_of_atoms": 0.182}], "energy_above_that_mixture_meV_per_atom": 95}, "notes_on_the_results": {"notes": ["A rougher run with slight opposed spins ended close enough in energy to parallel spins that those may not be the lowest, so the kind of order isn't decided.", "DFT often gives a metal weak moments that the real one lacks, so this one's may not be real."]}, "run_times": {"relaxation_and_ground_state": ["The learned potential PET-MAD, first guess at the structure, which DFT may not use (11 atoms): 16 s on 4 vCPUs (AMD EPYC).", "r²SCAN single point, 3 runs (11 atoms): from 19 s (80 k-points, light settings) to 75 s (24 k-points, spin-polarised) on 4 vCPUs (Intel Xeon), summing to 1.9 min.", "r²SCAN single point, 17 runs (spin-polarised, light settings): from 9 s (11 atoms, 80 k-points) to 85 s (22 atoms, 50 k-points) on 16 vCPUs (Intel Xeon), summing to 8.0 min.", "r²SCAN relaxation, 7 runs (11 atoms): from 17 s (225 k-points, 2 steps) to 98 s (225 k-points, spin-polarised, 5 steps) on 16 vCPUs (Intel Xeon), summing to 5.4 min.", "r²SCAN single point with band energies (11 atoms, 225 k-points, bands at 172 k-points, spin-polarised): 44 s on 16 vCPUs (Intel Xeon).", "r²SCAN single point with density of states (11 atoms, 48 k-points, 384-point k-mesh for the density of states, spin-polarised): 39 s on 16 vCPUs (Intel Xeon).", "r²SCAN+SOC single point with density of states (11 atoms, 48 k-points, 384-point k-mesh for the density of states): 1.8 min on 16 vCPUs (Intel Xeon).", "Together these used 4.5 vCPU-hours."]}}